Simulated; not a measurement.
{"formula": "CsFePuSe3", "space_group": "Cmcm", "property": "relaxed structure and formation energy", "method": {"name": "r²SCAN+rVV10", "program": "dft", "known_error": "On compounds of Pa to Cm in our tests, with or without rVV10, it missed over 50 measured formation enthalpies by 0.07 to 0.08 eV per atom and 147 volumes by 2.2% on average."}, "notes": ["A learned potential took the relaxation's first steps, and DFT finished it. No distortion of lower symmetry was looked for, except any that an order of spins or orbitals brings, so the crystal may be unstable against one.", "The values with spin–orbit coupling rest on a further run, with no atom moved and the spins started along c. All the others leave it out. With Pa to Cm we haven't tested the coupling's effect on the formation energy against measurement, and it can differ much between functionals and between programs.", "The hull is built from a list of measured and predicted phases of these elements, in the same method. Most of those were relaxed by a learned potential and then loosely by DFT, which in a few left the potential's cell as it was.", "In our tests the cohesive energies of 22 transition metals missed by 0.4 eV per atom on average, and a compound carries its elements' errors in proportion.", "In our tests the cohesive energies of Th to Cm missed by up to 1 eV per atom.", "The density takes Pu's mass number as 244.", "A label such as Se1 counts that element's sites, in the structure's order.", "Our list of phases has no other structure of this formula, so none was compared.", "A partly filled 5f shell has several states in r²SCAN, and a calculation can end in one that is up to 0.1 eV per atom above the lowest, with another gap and another ranking of the magnetic orders.", "The moments on plutonium are the spins alone, without the orbital moment, which opposes the spin and is usually as large or larger. The real moments on plutonium, and their order, may be quite different, or they may vanish. With five 5f electrons plutonium's real moment is about 1 μB at most, and with six it is zero, so a larger spin here doesn't mean a larger real moment.", "Plutonium has no stable isotope, so this crystal is radioactive.", "r²SCAN+rVV10 can give a metal moments that are too large, or that the real one lacks, and can choose the wrong order.", "r²SCAN puts the magnetic metals Cr, Fe and Co too low in energy beside many of their compounds, so this crystal's energy above the hull may be too high."], "caution": "Some of these results are doubtful; see the notes after them.", "values": {"formation_energy_eV_per_atom": -1.361, "energy_above_hull_meV_per_atom": 22, "cohesive_energy_eV_per_atom": 4.28, "band_gap_eV": 0.0, "states_at_fermi_level_per_eV_per_atom": 0.16, "unenhanced_sommerfeld_coefficient_mJ_per_K2_per_mol_of_atoms": 0.39, "density_g_per_cm3": 6.13, "volume_Å3_per_atom": 30.22, "magnetic_order": "antiferromagnetic", "kind_of_order_is_decided_in_this_method": false, "net_moment_μB_per_formula_unit": 0.0, "formation_energy_with_spin_orbit_eV_per_atom": -1.353, "band_gap_with_spin_orbit_eV": 0.0, "states_at_fermi_level_with_spin_orbit_per_eV_per_atom": 0.34, "dimensions_of_bonding": 3, "is_polar": false, "nearest_neighbours_Å": {"Fe–Se": 2.43, "Pu–Se": 2.87, "Cs–Se": 3.6}, "neighbours": {"Cs": "8 Se (2 at 3.60, 4 at 3.66 and 2 at 3.96 Å)", "Fe": "4 Se (2 at 2.43 and 2 at 2.52 Å) [FeSe₄ tetrahedron]", "Pu": "6 Se (2 at 2.87 and 4 at 2.90 Å) [PuSe₆ octahedron]", "Se1": "2 Fe at 2.52 Å (113° apart), 2 Pu at 2.87 Å and 2 Cs at 3.60 Å", "Se2": "1 Fe at 2.43 Å, 2 Pu at 2.90 Å and 3 Cs (2 at 3.66 and 1 at 3.96 Å)"}, "shortest_distances_of_other_pairs_Å": {"Fe–Pu": 3.48}, "lowest_mixture_of_other_formulas": [{"formula": "CsFe2Se3", "space_group": "Cmcm", "share_of_atoms": 0.4, "formation_energy_eV_per_atom": -0.821, "structure_is_from": "the Materials Project"}, {"formula": "CsPuSe2", "space_group": "P6_3/mmc", "share_of_atoms": 0.4, "formation_energy_eV_per_atom": -1.832, "structure_is_from": "Alexandria"}, {"formula": "Pu2Se3", "space_group": "Pnma", "share_of_atoms": 0.167, "formation_energy_eV_per_atom": -1.929, "structure_is_from": "the Materials Project"}, {"formula": "Fe", "share_of_atoms": 0.033}], "energy_above_that_mixture_meV_per_atom": 22}, "structure": {"cell": {"a": 4.202, "b": 15.838, "c": 10.899}, "sites": [["Cs", "4c", 0, 0.2587, 0.25], ["Fe", "4c", 0, 0.5312, 0.25], ["Pu", "4a", 0, 0, 0], ["Se", "4c", 0, 0.9434, 0.25], ["Se", "8f", 0, 0.3822, 0.5657]], "relaxed_in": "r²SCAN+rVV10", "before_relaxation": {"source": "a calculated one from the Alexandria database", "space_group": "Cmcm", "cell": {"a": 4.173, "b": 16.25, "c": 10.873}, "sites": [["Cs", "4c", 0, 0.2581, 0.25], ["Fe", "4c", 0, 0.531, 0.25], ["Pu", "4a", 0, 0, 0], ["Se", "4c", 0, 0.9446, 0.25], ["Se", "8f", 0, 0.3856, 0.565]]}}, "notes_on_the_results": {"notes": ["The states at the Fermi level are averaged over about 0.1 eV. Its bands overlap so little that this average may be what gives it most of them, so they and the Sommerfeld coefficient are only rough.", "Through its 4 Se, Fe shares edges with 4 Pu, and corners with 2 Fe (Fe–Se–Fe 113°). Through its 6 Se, Pu shares edges with 4 Fe and 2 Pu, and corners with 2 Pu (Pu–Se–Pu 144°). That count leaves out Cs.", "The formation energy is relative to bcc Cs, ferromagnetic bcc Fe, distorted δ-Pu (not its usual form, antiferromagnetic in r²SCAN+rVV10, unlike the real metal) and trigonal Se.", "The magnetic order is undecided, since the lowest states are too close to rank with confidence.", "Any gap is under 0.05 eV, as the valence and conduction bands touch or nearly do. They are at most 0.02 eV apart. r²SCAN puts the filled 5f levels of plutonium too high and the empty ones too low, which can close a gap.", "With spin–orbit coupling it has no gap, as the valence and conduction bands overlap by at least 0.10 eV.", "Its bands, in r²SCAN+rVV10, touch or overlap only slightly, and that functional can close a real gap."]}, "run_times": {"relaxation_and_ground_state": ["The learned potential PET-OMat, first guess at the structure, which DFT may not use (12 atoms): 7 s on 4 vCPUs (AMD EPYC).", "r²SCAN+rVV10 single point (12 atoms, 48 k-points, spin-polarised): 2.8 min on 4 vCPUs (Intel Xeon).", "r²SCAN+rVV10 single point, 15 runs (spin-polarised): from 51 s (12 atoms, 144 k-points, light settings) to 16 min (24 atoms, 72 k-points, light settings) on 16 vCPUs (Intel Xeon), summing to 59 min.", "r²SCAN+rVV10 relaxation, 3 runs (spin-polarised): from 6.5 min (12 atoms, 120 k-points, 8 steps) to 19 min (24 atoms, 60 k-points, 5 steps) on 16 vCPUs (Intel Xeon), summing to 36 min.", "r²SCAN+rVV10 single point with band energies, 4 runs (24 atoms, 144 k-points, spin-polarised): from 6.0 min to 9.7 min (both of those: bands at 7 k-points) on 16 vCPUs (Intel Xeon), summing to 30 min.", "r²SCAN+rVV10 single point with density of states (24 atoms, 32 k-points, 256-point k-mesh for the density of states, spin-polarised): 5.5 min on 16 vCPUs (Intel Xeon).", "r²SCAN+rVV10+SOC single point with density of states (24 atoms, 32 k-points, 256-point k-mesh for the density of states): 65 min on 16 vCPUs (Intel Xeon).", "r²SCAN+rVV10+SOC single point with band energies (24 atoms, 32 k-points, bands at 16 k-points): 49 min on 16 vCPUs (Intel Xeon).", "Together these used 65 vCPU-hours."]}}